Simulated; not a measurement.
{"capacitor": "A film of polar (Pca2₁) HfO₂ (001), 8 cation planes thick, at the polar bulk's lattice, between LaO-ended LaNiO₃(001) electrodes", "model": "It's a periodic stack at 0 K, which starts as one domain with abrupt, coherent interfaces, though the search may move their outermost anions. One slab of the electrode joins the film's top to the next image's bottom, which shorts the capacitor. The cell's area is 26.2 Å², each plane has 2 of the film's cations, and the electrodes are strained onto it. Unless a change is named, the film starts stoichiometric, with each face ending in half of a plane of O, one for each outermost cation. Polarisation is counted from the cubic fluorite's, with every O kept between its two planes of cations.", "method": "Plane-wave PAW DFT in VASP 6.6.1 at 520 eV, with 6 irreducible k-points, Gaussian smearing of 0.15 eV and no spin. For each face the learned potential PET-MAD proposed structures, from a basin-hopping search of the registry and the outermost atoms' places, at one orientation of the electrode. Where it found several low ones, they were ranked by three DFT steps each, in a film of 6 cation planes whose middle was held as in the bulk. The whole stack's atoms and its third cell vector were then relaxed in r²SCAN+rVV10, with PET-MAD proposing the steps. Every other method is a single point on that structure. A barrier is the distance from the Fermi level to the film's band edge, extrapolated to its outermost cations along the straight line of the electrostatic potential at its middle's atoms, whose slope is the field. In a polar (001) fluorite that line is fitted with a tail from each face, which falls to 31% a plane, so its field is the one that the middle would have without the faces' distortions. r²SCAN+rVV10's edges are those of a crystal that repeats the film's middle, on a Γ-centred mesh and without spin–orbit coupling. Each other method's edges are those, moved by its difference from r²SCAN+rVV10 in the bulk. r²SCAN+rVV10, PBEsol, LDA and RPBE, whose gaps are too small, are each self-consistent in the whole stack. The values with HSE06's edges keep r²SCAN+rVV10's potential and Fermi level in the stack. Here HSE06 is also self-consistent in the whole stack, electrode included, on a coarser mesh of 2 irreducible k-points. Its difference from r²SCAN+rVV10 on that mesh is added to r²SCAN+rVV10's values on the usual one. A hybrid isn't reliable in metals, so neither HSE06 value is a reference for the other. As a second code, Quantum ESPRESSO 7.5 repeats PBEsol on the same structure and k-points, with PseudoDojo's norm-conserving pseudopotentials at 84 Ry.", "known_errors": "These ideal interfaces miss our marks against measured ones, which are rough, oxidised and full of defects. Our 52 barriers with HSE06's edges are a mean of 0.6 eV (28%) off, counting three that we couldn't calculate as wholly wrong, and their changes between electrodes 0.47 eV (94%), with 71% of signs right. In GaN the Fermi level always came out too near the valence band, by up to 1.2 eV. In our own tests, HSE06 in the whole stack differed from its edges alone by a mean of 0.15 eV, and by up to 0.7 (25%). An electrode twice as thick moved two stacks' barriers by up to 0.07 eV (3%), and Quantum ESPRESSO matched VASP's PBEsol barriers to a mean of 0.01 eV (under 1%). Faces of nearly the same energy can have very different barriers, and the search can miss a lower one. Between HfO₂, Hf₀.₅Zr₀.₅O₂ and ZrO₂ on one electrode, beyond the usual shift between those films, 30% of the barriers differed by over 0.25 eV (14% of their mean), and the worst by 2.5 eV, which can reverse the change on switching. So such a difference may come from the face that was found, and not from the film or electrode.", "numerical_checks": "The relaxation took 4 DFT points, and left a largest force of 0.021 eV/Å. With the faces' tails fitted, r²SCAN+rVV10's voltage across the film, as the top's barrier less the bottom's, is -0.34 V, where a plain line gives -0.30. A single point with spin ended with moments of up to 1.02 µB, on Ni, and an energy 0.320 eV a cell lower. A finer k-mesh moves PBEsol's barriers by up to 0.008 eV (0.2% of its gap), and the voltage across the film from -0.315 to -0.313 V (by 1%). Spin moves r²SCAN+rVV10's barriers by up to 0.060 eV (1.2% of its gap), and the voltage across the film from -0.344 to -0.336 V (by 2%).", "doubts": ["The electrode is strained by up to 6.6%."], "the_film's_bulk": {"lattice": "stress-free", "atoms_in_its_cell": 12, "that_cell's_r²SCAN+rVV10_edges_A": [5.221, 5.012, 5.035], "angles_deg": [90.0, 90.0, 90.0], "gaps_eV": {"r²SCAN+rVV10": 4.95, "PBEsol": 4.36, "LDA": 4.28, "RPBE": 4.54, "TASK": 5.82, "HSE06": 6.12}, "the_polar_phase's_r²SCAN+rVV10_polarisation_across_the_film_uC_per_cm2": 54.8, "its_PBEsol_optical_permittivity": 5.0}, "the_electrodes": {"crystal": "cubic perovskite LaNiO₃", "face": "LaO-ended LaNiO₃(001)", "r²SCAN+rVV10_bulk_a_b_c_A": [3.795, 3.795, 3.795], "principal_strains_to_fit_the_film_percent": [-2.7, -6.6], "atomic_planes": 7, "atoms_in_its_first_plane": {"O": 2, "La": 2}}, "outcome_polarised_upwards": "It stays polar, with 97% of the bulk's polarisation across its middle.", "barriers_at_the_bottom_and_top_eV": {"HSE06's edges on r²SCAN+rVV10's line-up": {"for_electrons": [3.71, 3.37], "for_holes": [2.38, 2.72]}, "r²SCAN+rVV10": {"for_electrons": [3.29, 2.95], "for_holes": [1.63, 1.98]}, "PBEsol": {"for_electrons": [3.02, 2.71], "for_holes": [1.32, 1.63]}, "LDA": {"for_electrons": [2.97, 2.63], "for_holes": [1.29, 1.63]}, "RPBE": {"for_electrons": [3.12, 2.8], "for_holes": [1.4, 1.72]}, "HSE06 in the whole stack": {"for_electrons": [3.7, 3.02], "for_holes": [2.39, 3.07]}, "PBEsol in Quantum ESPRESSO": {"for_electrons": [3.03, 2.72], "for_holes": [1.34, 1.65]}}, "upward_field_in_the_film_MV_per_cm": {"r²SCAN+rVV10": -1.9, "PBEsol": -1.8, "LDA": -1.9, "RPBE": -1.8, "HSE06 in the whole stack": -3.9, "PBEsol in Quantum ESPRESSO": -1.8}, "barriers_on_the_coarser_mesh_eV": {"r²SCAN+rVV10": {"for_electrons": [3.32, 2.95], "for_holes": [1.61, 1.98]}, "HSE06": {"for_electrons": [3.73, 3.02], "for_holes": [2.36, 3.07]}}, "notes_on_the_results": {"doubts": ["In this stack, the bottom electrode's plane 1, counted from the film, rearranged, with atoms 0.5 Å (rms) from its crystal's sites.", "In this stack, the top electrode's plane 1, counted from the film, rearranged, with atoms 1.2 Å (rms) from its crystal's sites."]}, "run_times": ["search for an interface's structure with the learned potential PET-MAD, 2 runs (58 atoms): 347 to 431 s each on 32 vCPUs (AMD EPYC).", "first relaxation of a capacitor with the learned potential PET-MAD, 5 runs (70 to 82 atoms): 14 to 22 s each on 8 vCPUs (AMD EPYC, Intel Xeon).", "PBEsol single points of a capacitor, and of a crystal that repeats its film's middle, in Quantum ESPRESSO (82 atoms): 2,316 s on 32 vCPUs (AMD EPYC)."]}